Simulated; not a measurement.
{"film": "amorphous In–Ga–Zn oxide (In:Ga:Zn = 1:3:6)", "defect": "one H in an oxygen vacancy", "method": "Plane-wave PAW DFT in VASP 6.6.1, with the potentials In_d, Ga_d_GW, Zn, O and H, at 450 eV, in a periodic amorphous cell of about 72 metal atoms, made self-consistent at the one k-point (¼, ¼, ¼). Each run begins with a rough one in PBEsol, which in a charged cell gives a BRMIX warning, as it starts from neutral atoms. Every run is a single point at a structure that r²SCAN relaxed in our DFT code, in a cell that a learned potential had quenched. A defect's structure is a minimum from a search about one site. It needn't be the lowest there, nor its charge the stable one. The cell has one defect for about 100 O, and a uniform background cancels any charge. Its O are matched to the perfect film's by the least movement, which also names any vacant site, and a distance from the defect is from the nearest of that site and its H. r²SCAN and LAK are meta-GGAs, and HSE06 is a screened hybrid. A hyperfine coupling, as ESR or ENDOR sees it, is between the cell's one unpaired electron and a nucleus, with the atoms at rest, scalar relativity and no spin–orbit coupling. It has an isotropic (Fermi contact) part and a dipolar one, and its principal values include both. The core's polarisation is included for O, and left out for the metals. The nuclear g-factors are 5.586 for ¹H, −0.758 for ¹⁷O, 1.231 for ¹¹⁵In, 1.344 for ⁶⁹Ga and 0.350 for ⁶⁷Zn, from PySCF's table. An atom's spin is that within its own sphere, so the atoms' spins add up to less than one, and H's small sphere holds only about 37% of a neutral H atom's. The spread is the share of the atoms over which the spin lies, by the participation ratio of their spins' sizes. The pattern's standard deviation is that in field of all the ESR lines together, resolved splittings included, from the couplings of all the cell's In, Ga and H, taken as those isotopes, over all directions, at a g of 2 and in a much greater field. It isn't one line's width, and where one nucleus gives most of it, ESR may see separate lines. In, Ga and Zn count as bonded to O within 2.65, 2.35 and 2.5 Å, and to H within 2.45, 2.2 and 2.25, and H to O within 1.3.", "film's_making": "The film is modelled by 8 cubic, periodic and stoichiometric cells of 154 atoms, with no surface and no hydrogen of their own. A learned potential cooled each from a melt, at 10 K/ps from 1,900 to 700 K, at no pressure. r²SCAN relaxed the cells to zero pressure, though a cube keeps a shear stress of about 1 GPa, and aged them: it put a vacancy (neutral, and +2) or a proton at each O, or a hydride beside each metal atom, relaxed, undid that and relaxed again, and kept any form that was over 0.04 eV lower with no O–O or metal–metal bond. A wider search can still find lower ones. A sputtered or ALD film isn't made so, and its structure may differ.", "known_errors": "Such a form is almost never the stable one, and many sites have none. Of about 2,100, 99% lay over the mean of the two neighbouring charges in HSE06, and a neutral H atom by 1.7 to 3.2 eV. In eight small radicals in r²SCAN, each element's largest principal values were on average within 3% of those of PySCF with all electrons. In another, whose spin lies in a p orbital of O, r²SCAN's isotropic part there was 50% too large, and HSE06's 4%. At a Zn with spin in its d shell, the core's term that is left out can exceed the isotropic coupling. In six defects' cells in r²SCAN, four k-points moved the largest isotropic coupling by at most 3%, though in three the gap closed, so a larger cell, which wasn't tried, might not hold the electron so. LAK's and HSE06's values are at r²SCAN's structure, and would differ at their own. No second code has repeated a film.", "lab_check": "Against the largest principal values at ten nuclei, of interstitial Zn in ZnSe, H in CaF₂, muonium in MgO and the radicals ZnH, GaO and InO, HSE06's median miss was 5%, with eight within 30%, which passes our bars of 15% and three quarters. r²SCAN's was 5%, and LAK's 6%. But the only Ga and In among them, in GaO and InO, were 46 and 68% too small in HSE06, 30 and 44% in r²SCAN, and 10 and 12% in LAK. We found no measured coupling of a vacancy, or in a film.", "series": "Hyperfine couplings: single H atoms in oxygen vacancies in amorphous In–Ga–Zn oxide (In:Ga:Zn = 1:3:6)", "cell": {"name": "cell 4, site 91, from a later search", "atoms_with_no_defect": "In7 Ga21 Zn42 O84", "side_Å": 12.47, "film's_density_g/cm³": 5.44}, "charge": "0", "hydrogen_is": "H on metal", "metals_about_the_vacant_site_in_the_perfect_film": "In2GaZn", "atoms_within_4_Å_of_the_defect_or_described_below,_by_their_numbers_in_this_cell,_xyz_in_Å": "the vacant site: 2.24 -1.62 -0.61; H 153: 0.00 0.00 0.00; In 1: 2.19 -2.77 -0.74; Ga 26: 0.15 -0.51 -1.55; Zn 59: 3.77 -0.52 -0.19; In 3: -1.46 -0.48 1.37; O 78: 2.89 -1.90 1.52; O 97: 0.15 -2.36 -1.60; O 89: 0.24 0.24 2.50; O 145: 2.78 -2.72 -2.92; O 132: 1.59 0.30 -2.29; O 81: -1.46 -0.10 -2.27; O 91: 4.43 -0.43 -2.00; O 72: 4.08 -3.91 -0.59; O 111: 1.07 -4.17 0.32; In 4: 1.56 1.96 1.66; O 144: -2.40 -1.86 0.05; O 133: -0.39 -2.39 2.01; In 2: 3.01 -0.59 -3.56; O 142: 1.52 2.87 -0.40; O 114: -2.93 1.02 1.10; O 109: 3.47 0.91 1.09; Zn 56: 1.24 -1.59 2.61; O 105: -0.28 2.95 1.51; O 127: 5.42 -1.73 0.47; Zn 50: -0.95 -3.24 -0.16; Zn 45: 4.31 -3.37 1.49; Ga 13: -1.73 1.73 -2.40; Zn 31: 4.42 -3.72 -2.60; Ga 14: -0.20 3.62 -0.17; O 115: -1.60 3.09 -1.16; Zn 55: -3.15 -0.98 -1.74; In 6: 3.48 -0.21 2.94", "about_this_form": ["In r²SCAN this form's highest filled level lies over the conduction edge or within 0.3 eV of it, so in a larger cell the band may take its electrons."], "electrons": "one more than O²⁻, OH⁻, H⁻ and H₂ need", "spin's_spread": {"r²SCAN": 0.059, "LAK": 0.052, "HSE06": 0.042}, "atom_with_the_most_spin_in_its_sphere": {"r²SCAN": "In 1", "LAK": "In 1", "HSE06": "In 1"}, "nuclei,_which_are_any_H_and_the_atoms_with_the_most_spin_or_contact_density": [{"nucleus": "¹H of atom 153", "neighbours_(and_how_many_O_each_metal_has)": "Ga at 1.64 Å (3 O), In at 2.06 Å (5 O); nearest O at 2.52 and 2.70 Å", "spin_in_s,_p_and_d": {"r²SCAN": "0.006 0.000 0.000", "LAK": "0.005 0.000 0.000", "HSE06": "0.005 0.000 0.000"}, "isotropic_coupling_MHz": {"r²SCAN": 22.5, "LAK": 21.2, "HSE06": 17.6}, "principal_values_MHz": {"r²SCAN": [21.2, 21.4, 24.9], "LAK": [19.8, 20.0, 23.8], "HSE06": [15.9, 16.1, 20.6]}}, {"nucleus": "¹¹⁵In of atom 1", "neighbours": "O at 2.08, 2.21, 2.25, 2.26 and 2.53 Å; nearest metal Zn at 2.81 Å", "from_the_defect_Å": 1.16, "in_the_perfect_film": "O at 2.11, 2.12, 2.16, 2.21, 2.22 and 2.36 Å; nearest metal Zn at 2.97 Å", "moved_from_there_Å": 1.1, "spin_in_s,_p_and_d": {"r²SCAN": "0.130 0.061 0.004", "LAK": "0.142 0.071 0.001", "HSE06": "0.164 0.066 0.006"}, "isotropic_coupling_MHz": {"r²SCAN": 4137, "LAK": 4256, "HSE06": 4718}, "principal_values_MHz": {"r²SCAN": [4073, 4074, 4265], "LAK": [4181, 4183, 4404], "HSE06": [4643, 4644, 4865]}}, {"nucleus": "¹⁷O of atom 78", "neighbours_(and_how_many_O_each_metal_has)": "Zn at 2.00 Å (4 O), Zn at 2.04 Å (5 O), In at 2.28 Å (5 O), Zn at 2.37 Å (4 O), In at 2.53 Å (5 O)", "from_the_defect_Å": 2.25, "in_the_perfect_film": "Zn at 1.91 Å (4 O), Zn at 1.92 Å (5 O), In at 2.07 Å (5 O)", "moved_from_there_Å": 0.87, "spin_in_s,_p_and_d": {"r²SCAN": "0.013 0.066 0.000", "LAK": "0.013 0.071 0.000", "HSE06": "0.015 0.071 0.000"}, "isotropic_coupling_MHz": {"r²SCAN": -123, "LAK": -126, "HSE06": -135}, "principal_values_MHz": {"r²SCAN": [-110, -110, -149], "LAK": [-114, -114, -151], "HSE06": [-121, -121, -165]}}, {"nucleus": "⁶⁷Zn of atom 59", "neighbours": "O at 1.92, 1.95, 2.15 and 2.37 Å; nearest metal In at 2.81 Å", "from_the_defect_Å": 1.94, "in_the_perfect_film": "O at 1.93, 1.96, 2.01 and 2.08 Å; nearest metal Zn at 3.07 Å", "moved_from_there_Å": 0.06, "spin_in_s,_p_and_d": {"r²SCAN": "0.028 0.023 0.013", "LAK": "0.029 0.026 0.013", "HSE06": "0.030 0.025 0.012"}, "isotropic_coupling_MHz": {"r²SCAN": 128, "LAK": 125, "HSE06": 132}, "principal_values_MHz": {"r²SCAN": [121, 125, 138], "LAK": [117, 121, 137], "HSE06": [125, 129, 143]}}, {"nucleus": "¹⁷O of atom 97", "neighbours_(and_how_many_O_each_metal_has)": "Ga at 1.85 Å (3 O), Zn at 2.02 Å (6 O), Zn at 2.17 Å (4 O), In at 2.25 Å (5 O)", "from_the_defect_Å": 2.42, "in_the_perfect_film": "Ga at 1.92 Å (5 O), Zn at 2.00 Å (4 O), Zn at 2.12 Å (6 O), In at 2.22 Å (6 O)", "moved_from_there_Å": 0.2, "spin_in_s,_p_and_d": {"r²SCAN": "0.005 0.035 0.000", "LAK": "0.005 0.037 0.000", "HSE06": "0.006 0.037 0.000"}, "isotropic_coupling_MHz": {"r²SCAN": -46.6, "LAK": -47.6, "HSE06": -51.5}, "principal_values_MHz": {"r²SCAN": [-39.6, -39.7, -60.6], "LAK": [-40.6, -40.7, -61.4], "HSE06": [-43.8, -43.9, -66.9]}}, {"nucleus": "¹¹⁵In of atom 6", "neighbours": "O at 2.06, 2.09, 2.10, 2.15 and 2.28 Å; nearest metal Zn at 2.66 Å", "from_the_defect_Å": 4.02, "in_the_perfect_film": "O at 2.04, 2.07, 2.15, 2.22 and 2.25 Å; nearest metal Zn at 3.00 Å", "moved_from_there_Å": 0.52, "spin_in_s,_p_and_d": {"r²SCAN": "0.005 0.001 0.001", "LAK": "0.004 0.001 0.001", "HSE06": "0.005 0.001 0.001"}, "isotropic_coupling_MHz": {"r²SCAN": 154, "LAK": 121, "HSE06": 129}, "principal_values_MHz": {"r²SCAN": [152, 152, 159], "LAK": [118, 119, 126], "HSE06": [126, 126, 135]}}, {"nucleus": "¹¹⁵In of atom 2", "neighbours": "O at 2.09, 2.10, 2.12, 2.17 and 2.24 Å; nearest metal Zn at 3.07 Å", "from_the_defect_Å": 3.22, "in_the_perfect_film": "O at 2.05, 2.09, 2.09, 2.22 and 2.31 Å; nearest metal Zn at 3.12 Å", "moved_from_there_Å": 0.21, "spin_in_s,_p_and_d": {"r²SCAN": "0.002 0.000 0.000", "LAK": "0.002 -0.001 0.000", "HSE06": "0.002 0.000 0.000"}, "isotropic_coupling_MHz": {"r²SCAN": 80.0, "LAK": 55.7, "HSE06": 52.3}, "principal_values_MHz": {"r²SCAN": [79.0, 79.7, 81.4], "LAK": [54.8, 55.4, 56.9], "HSE06": [51.5, 51.9, 53.5]}}], "ESR_pattern's_standard_deviation_mT": {"whole": {"r²SCAN": 425.0, "LAK": 437.1, "HSE06": 484.4}, "without_the_nucleus_that_adds_most": {"r²SCAN": 19.5, "LAK": 14.9, "HSE06": 15.0}}, "run_times": ["r²SCAN single point with spin, and hyperfine couplings, in VASP (154 atoms): 1,089 s on 16 vCPUs (Intel Xeon).", "LAK single point with spin, and hyperfine couplings, in VASP (154 atoms): 2,939 s on 16 vCPUs (Intel Xeon).", "HSE06 single point with spin, and hyperfine couplings, in VASP (154 atoms): 3,417 s on 32 vCPUs (AMD EPYC)."]}